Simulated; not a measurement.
{"formula": "SrIn3Sn", "space_group": "Cmcm", "property": "optical response and colour of a metal", "method": {"name": "r²SCAN", "program": "dft", "known_error": "In our tests on 21 metals, its reflectance near 633 nm missed the measured one by 4 percentage points in the median, but by 19 to 28 in copper, TiN and AuAl₂, and in an earlier test by 38 in VN."}, "notes": ["The spectrum is that of independent particles, without local fields or spin–orbit coupling. The free electrons' damping isn't calculated, but taken as 0.1 eV. The transitions between bands are smeared by 0.1 eV, and their lifetimes, which would smooth peaks and dips, are left out.", "A reflectance is a flat surface's at normal incidence, and the colour is that of its mirror reflection in daylight. They and ε are means over polarisations. The film is free-standing and has that mean ε, and the sunlight is AM1.5G. The sphere is far smaller than the wavelength, and a value for a range is a mean over photon energy. The dip is the lowest clear local minimum from 390 to 750 nm, and its place is only rough.", "The lowest plasmon is taken as the first energy at which ε₁ rises through zero with an ε₂ under 2, or under 5 if that zero is sharp. The strongest peak of energy loss can lie far higher. Over 8 eV ε₁ often grazes zero, so the plasmon can be many eV wide, and another zero could have counted. Its energy hasn't been tested against measurement.", "The remaining notes are on the crystal's structure and ground state.", "r²SCAN puts grey tin, the reference for Sn, about 0.1 eV per atom too far below white tin, the metal (against the real difference in Mehl et al., arXiv:2010.07168). So a metal's formation energy can be about 0.1 eV too high for each Sn atom, as our fit to measured intermetallics also finds, with a wide scatter. That changes its energy above the hull only where elemental Sn is a competing phase."], "structure": {"cell": {"a": 7.328, "b": 11.528, "c": 7.164}, "sites": [["Sr", "4c", 0, 0.2364, 0.25], ["In", "4c", 0, 0.6346, 0.25], ["In", "8e", 0.2636, 0, 0], ["Sn", "4c", 0, 0.8784, 0.25]], "relaxed_in": "r²SCAN", "starting_structure": "a calculated one from the Alexandria database"}, "values": {"unscreened_plasma_energy_of_free_electrons_eV": 5.0, "least_unscreened_plasma_energy_over_polarisations_eV": 2.41, "polarisation_of_plasmon_and_onset": "along a", "lowest_plasmon_eV": 11.03, "interband_onset_eV": null, "reflectance_percent": {"450 nm": 65, "550 nm": 63, "633 nm": 59, "650 nm": 59}, "permittivity_at_633_nm": {"ε1": 2.0, "ε2": 28}, "dip_in_reflectance": {"wavelength_nm": 650, "reflectance_percent": 59}, "interband_ε2": {"0.5 eV": 34, "0.75 eV": 27, "1 eV": 22, "1.25 eV": 24, "1.5 eV": 25, "2 eV": 28, "3 eV": 16, "5 eV": 3.5}, "colour_CIELAB": {"L*": 83, "a*": -1, "b*": -2, "C*": 2}, "sunlight_absorbed_by_an_opaque_piece_percent": 36, "daylight_through_a_10_nm_film_percent": 15, "width_of_hyperbolic_range_eV": 0.19, "absorption_of_a_small_sphere_in_water_um2_per_um3": {"400 to 700 nm": 11, "700 to 1350 nm": 4.1}, "mean_interband_ε2_from_800_to_2500_nm": 25}, "ground_state": {"method": "r²SCAN", "program": "dft", "energy_above_hull_meV_per_atom": 46, "magnetic_order": "none"}, "notes_on_the_results": {"notes": ["The free electrons' plasma energy is 5.00 eV (5.9 along a, 2.4 along b and 5.9 along c). The plasmon is given for light polarised along a, where the crystal conducts best. With the transitions between bands, the lowest plasmon lies at 11.03 eV, where that polarisation's ε₁ rises through zero and ε₂, with the free electrons' part, is 0.17.", "Up to 8 eV, the mean ε₂ of the transitions between bands has a local peak of 29 at 2.1 eV. For light polarised along a, the ε₂ of the transitions between bands is already over 1 at 0.3 eV, the lowest energy that is looked at, so no onset is given. A clear window, in which it stays under 1 just above the plasmon, is looked for only where the plasmon lies under 5 eV.", "At 633 nm, by axis, ε is −6.9 + 23i along a, 14 + 39i along b and −1.4 + 22i along c. Depending on the polarisation, it reflects 62% along a, 60% along b and 56% along c, a contrast of 6 points.", "The absorption of a small sphere of it in water has no strong, clear peak between 0.5 and 5 eV, but rises to 123 μm² per μm³ by 5 eV. The sphere's plasmon needs ε₁ near −3.5 and a small ε₂.", "From 0.72 eV to 0.91 eV the crystal is hyperbolic: ε₁ is negative for one polarisation and positive for another, and in both larger in size than ε₂. The loss matters least at 0.77 eV, where ε is −48 + 42i along a, 16 + 13i along b and −47 + 40i along c. Its lower end is set by the positive ε₁, and just beyond it ε is 13 + 14i along b. Its upper end is set by the negative ε₁, and just beyond it ε is −29 + 30i along c."]}, "run_times": {"this_property": ["r²SCAN single point with independent-particle optics (10 atoms, 192 k-points, 48-point k-mesh for the optics, 158 bands, k·p interpolation between the k-points): 2.2 min on 4 vCPUs (AMD EPYC)."]}}